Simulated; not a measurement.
{"formula": "Na3NbF7", "space_group": "Cm", "property": "electric field gradients and quadrupole couplings", "method": {"name": "r²SCAN", "program": "dft", "known_error": "In our tests on 74 crystals, none a known magnet or with a U, 83 quadrupole couplings lay typically 10% from the measured ones, but small ones can be far off, and in four salts with nearly degenerate d orbitals Fe's Mössbauer splittings were mostly 1.6 to 3 times too large."}, "notes": ["The gradients are for atoms at rest. Vzz is the tensor's principal value of largest size. A coupling is the size of eQVzz/h, for the isotope's tabulated quadrupole moment Q (Stone, IAEA, INDC(NDS)-0833, 2021). A site's number counts its element's sites in the structure's order.", "The gradients are those of the magnetic state, whose order, uneven filling of the orbitals or slight distortion can give a site a gradient or an asymmetry that the structure's symmetry forbids. Where it makes a site's atoms differ, the largest is given. An NQR line leaves out the hyperfine field of that order, which would split it.", "The remaining notes are on the crystal's structure and ground state.", "r²SCAN can choose the wrong magnetic order, or give one to a crystal that really has none."], "caution": "Some of these results are doubtful; see the notes after them.", "structure": {"cell": {"a": 7.455, "b": 7.845, "c": 6.102, "beta": 123.83}, "sites": [["Na", "2a", 0, 0, 0], ["Na", "4b", 0.0279, 0.2716, 0.5732], ["Nb", "2a", 0.4773, 0, 0.0371], ["F", "2a", 0.1526, 0, 0.7628], ["F", "2a", 0.3591, 0, 0.2778], ["F", "2a", 0.6572, 0, 0.8826], ["F", "4b", 0.1811, 0.3382, 0.3244], ["F", "4b", 0.3982, 0.2322, 0.8457]], "relaxed_in": "r²SCAN", "starting_structure": "a calculated one from the Alexandria database"}, "values": {"sites": {"Na1": {"Vzz_1e21_V_per_m2": 1.55, "asymmetry": 0.46, "Vzz_axis": "at 71° to its shortest bond (to F)", "isotope": "23Na", "quadrupole_coupling_size_MHz": 3.89, "highest_NQR_line_MHz": 2.01}, "Na2": {"Vzz_1e21_V_per_m2": 0.82, "asymmetry": 0.38, "Vzz_axis": "at 69° to its shortest bond (to F)", "isotope": "23Na", "quadrupole_coupling_size_MHz": 2.07, "highest_NQR_line_MHz": 1.06}, "Nb": {"Vzz_1e21_V_per_m2": 16.1, "asymmetry": 0.41, "isotope": "93Nb", "quadrupole_coupling_size_MHz": 125, "highest_NQR_line_MHz": 20.5}, "F1": {"Vzz_1e21_V_per_m2": 7.36, "asymmetry": 0.62}, "F2": {"Vzz_1e21_V_per_m2": 6.51, "asymmetry": 0.2}, "F3": {"Vzz_1e21_V_per_m2": -6.39, "asymmetry": 0.87}, "F4": {"Vzz_1e21_V_per_m2": 6.78, "asymmetry": 0.44}, "F5": {"Vzz_1e21_V_per_m2": 6.82, "asymmetry": 0.48}}}, "ground_state": {"method": "r²SCAN", "program": "dft", "energy_above_hull_meV_per_atom": 8, "magnetic_order": "ferromagnetic", "kind_of_order_is_decided_in_this_method": false}, "notes_on_the_results": {"notes": ["Where the asymmetry is near 1, Vzz's sign and axis say little.", "The remaining notes are on the crystal's structure and ground state.", "The magnetic order is undecided, since the lowest states are too close to rank with confidence.", "The gap depends on the order: in r²SCAN and on the same k-points, another state, with opposed spins and no net moment, has a gap that is 0.05 eV wider.", "Without a U, the gap in r²SCAN of a compound with moments on an open d shell can be several times too narrow."]}, "run_times": {"this_property": ["r²SCAN single point with electric field gradients (11 atoms, 288 k-points, spin-polarised): 31 s on 16 vCPUs (Intel Xeon)."]}}